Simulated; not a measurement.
{"formula": "RbTiI3", "space_group": "C2/m", "property": "altermagnetism and spin splitting", "method": {"name": "r²SCAN+U+rVV10 (U = 1.4 eV on Ti)", "program": "dft", "known_error": "Its classing of a given order agreed with a second analysis for all 137 antiferromagnets in our tests, so it is as sure as the calculated order and structure."}, "notes": ["These values belong to the calculated collinear order, which may well not be the real one, and another order would have others.", "The values leave out spin–orbit coupling.", "The remaining notes are on the crystal's structure and ground state.", "In our tests on five chlorides and bromides, the gap in r²SCAN with a U was up to 1.5 eV too narrow.", "r²SCAN+U+rVV10 can choose the wrong magnetic order, or give one to a crystal that really has none.", "With a U, an order of the d orbitals can distort a crystal far more than it really does."], "caution": "The crystal's structure or ground state is in some doubt; see the notes after the results.", "values": {"is_altermagnet": false, "largest_spin_moment_within_a_sphere_μB": 1.72}, "structure": {"cell": {"a": 13.856, "b": 8.076, "c": 7.084, "beta": 99.97}, "sites": [["Rb", "4i", 0.3396, 0, 0.2645], ["Ti", "2a", 0, 0, 0], ["Ti", "2c", 0, 0, 0.5], ["I", "4i", 0.1705, 0, 0.8106], ["I", "8j", 0.086, 0.2498, 0.2818]], "relaxed_in": "r²SCAN+U+rVV10 (U = 1.4 eV on Ti)", "starting_structure": "a calculated one from the Alexandria database"}, "ground_state": {"method": "r²SCAN+U+rVV10", "program": "dft", "energy_above_hull_meV_per_atom": 5, "magnetic_order": "antiferromagnetic", "kind_of_order_is_decided_in_this_method": false}, "notes_on_the_results": {"notes": ["In the calculated order, spins are parallel out to 7.08 Å, and opposed in half of the Ti1–Ti1 pairs at 8.02 Å and in half of the Ti2–Ti2 pairs at 8.02 Å. An element's sites are numbered as they come in the structure. The real crystal's pattern can be another.", "It isn't an altermagnet, since a translation takes one spin's atoms to the other's, which makes the two spins' bands the same at every k-point. None of the orders that were searched is one.", "The remaining notes are on the crystal's structure and ground state.", "The crystal's relaxation began in space group P6_3/mmc with 10 atoms in the primitive cell, and didn't keep that symmetry.", "The magnetic order is undecided, since the lowest states are too close to rank with confidence.", "The gap depends on the order: in r²SCAN+U+rVV10 and on the same k-points, another state, with a net moment of 2.0 μB per formula unit, has a gap that is 0.13 eV narrower."]}}